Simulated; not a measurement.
{"material": "amorphous Ga₂O₃", "defect": "interstitial O", "method": "These results are calculated by density functional theory, in the hybrid HSE06 unless a key names another functional. The film is modelled by 6 periodic cells, with no surface, which were chosen from 8 for a low energy and a wide gap. First the learned potential PET-MAD-S 1.6 quenched them from the melt at about 50 K/ps, with springs to keep hot anions from pairing. r²SCAN then aged each by keeping whichever of over 100 local disturbances lowered it, and r²SCAN+rVV10 relaxed it to zero stress. Plain r²SCAN then relaxed its atoms once more. Each site is a random hollow of a cell. The film only relaxes about the defect, and isn't melted or annealed with it. The search can move the defect by a bond or more, and to another place at each charge. Our plane-wave PAW DFT code relaxed each charge at fixed volume and spin, first in r²SCAN (500 eV) from distorted starts and from the neighbouring charges' structures, and then in HSE06 (450 eV) from the best of those, at the k-point (¼, ¼, ¼), with Γ too for the band edges. Spin–orbit coupling and zero-point motion are left out. Charged cells have Kumagai and Oba's correction, and vertical levels that of Gake et al., both in our own code, with the film's dielectric constants from perturbation theory in r²SCAN, at Γ in one to three of its cells.", "known_error": "In our tests, mostly on vacancies, H and main-group guests in oxides and nitrides, a site's thermodynamic level in HSE06 moved by 0.05 eV in VASP at the same structures (root mean square), by 0.2 in a cell four times as large, and by 0.2 with 60% more starts, which moved a mean of six sites by 0.1. Most hardly moved, and a few by 1 eV or more. Those starts moved HSE06's vertical levels by 0.4 eV, and formation energies in both HSE06 and r²SCAN by 0.2, apart from two sites in Si₃N₄. Where we compared them, HSE06's gaps of such cells lay from about 1.5 eV under measured ones (SiO₂ and AlN) to about 1 over (Nb₂O₅), so whether a level near an edge is in a real film's gap isn't settled.", "check_against_measurements": "In HSE06, eleven vertical levels in amorphous oxides were 0.9 eV from measured absorption, photoemission and detrapping energies (root mean square), which misses our bar of 0.6, though an absorption also has the attraction that these leave out. The error in a change was 1.2 eV, against 2.1 for predicting none. HSE06's thermodynamic levels in two silicate glasses failed against redox potentials in melts: under 80% of pairs were in order, and changes were worse than predicting none. A melt compensates each charge and these cells don't, and the errors follow the defect's charge, by about 1 eV for each unit.", "definitions": "A level is the Fermi level at which two relaxed charges are equal in energy, whatever barrier lies between them. A vertical level keeps the atoms of its first charge, and has no attraction between electron and hole. Each method's edges are its own highest filled and lowest empty levels of the same cell with nothing added. They can be tail states, and they and the film's own traps can lie on the miscoordinated atoms that a fast quench leaves. U is the level at which a charge gains an electron less that at which it loses one. It is given only at sites where every carrier is on or beside the defect, so its mean needn't be the difference of the mean levels. A carrier counts as spread if under about half of it lies in a sphere of 15 atoms' volume. So small a cell can't hold a shallow, hydrogen-like state. A state with no unpaired electron is spin-restricted. Each method has its own state of each charge, which is the lowest that it found, except that one with a spread carrier has to be 0.7 eV lower to count, and one with a carrier trapped elsewhere 0.5 eV. Charges that weren't tried can be lower, as the film itself can trap further carriers. A bond is any contact within 0.45 Å of the covalent radii's sum that no third atom bridges at over 80°. Formation energies have the Fermi level at the method's own valence edge, and exchange atoms with O₂ molecules. They leave out what the glass itself gained, where undoing the defect shows a gain. An atom's spin or share is that in its Voronoi cell.", "charges_tried": ["+1", "0", "−1", "−2"], "site": "4 of 6", "place_angstrom": [0.77, 6.74, 7.52], "the_host_cells_atoms_by_number_of_bonds_in_r2scan": {"Ga": {"4": 15, "5": 23, "6": 4}, "O": {"3": 53, "4": 10}}, "structure_before_relaxing_made_from_the_r2scan_host": {"lattice_angstrom": [[10.569, -0.073, -0.268], [-0.071, 10.594, 0.08], [-0.266, 0.076, 10.57]], "positions_angstrom": {"Ga1": [5.75, 8.42, 4.75], "Ga2": [0.6, 3.63, 4.98], "Ga3": [1.84, 9.27, 3.07], "Ga4": [3.6, 7.51, 6.93], "Ga5": [6.19, 9.57, 7.2], "Ga6": [1.08, 9.78, 0.24], "Ga7": [9.38, 9.26, 2.07], "Ga8": [5.06, 2.81, 3.34], "Ga9": [3.12, 1.49, 0.92], "Ga10": [7.86, 6.61, 6.37], "Ga11": [5.91, 2.19, 6.37], "Ga12": [7.28, 0.48, 4.23], "Ga13": [10.01, 6.97, 4.43], "Ga14": [1.47, 3.83, 9.96], "Ga15": [7.93, 7.07, 0.19], "Ga16": [7.8, 3.69, 4.24], "Ga17": [5.35, 0.47, 9.79], "Ga18": [3.54, 5.74, 9.87], "Ga19": [9.54, 4.31, 1.7], "Ga20": [6.12, 4.52, 1.06], "Ga21": [9.98, 2.07, 9.99], "Ga22": [9.15, 9.82, 6.56], "Ga23": [0.94, 1.61, 7.55], "Ga24": [0.95, 8.21, 8.66], "Ga25": [3.84, 2.69, 8.31], "Ga26": [8.58, 10.05, 9.67], "Ga27": [7.16, 2.46, 9.34], "Ga28": [0.76, 6.53, 0.89], "Ga29": [4.34, 7.13, 2.34], "Ga30": [9.33, 5.62, 9.03], "Ga31": [4.71, 10.16, 2.38], "Ga32": [2.49, 4.43, 2.23], "Ga33": [7.83, 1.65, 1.48], "Ga34": [2.11, 6.01, 4.49], "Ga35": [7.45, 6.41, 3.06], "Ga36": [10.12, 1.03, 3.78], "Ga37": [4.97, 4.96, 5.73], "Ga38": [6.31, 5.44, 8.51], "Ga39": [8.95, 3.47, 7.28], "Ga40": [2.84, 1.27, 5.24], "Ga41": [1.12, 9.18, 5.79], "Ga42": [4.0, 8.6, 9.93], "O43": [0.43, -0.04, 6.88], "O44": [8.92, 7.64, 2.99], "O45": [-0.41, 0.32, 0.46], "O46": [7.54, 6.81, 8.97], "O47": [5.89, 4.25, 4.35], "O48": [6.12, 6.02, 6.78], "O49": [4.56, 4.07, 2.01], "O50": [2.29, 5.37, 0.38], "O51": [9.59, 3.0, 3.75], "O52": [5.73, 6.98, 3.63], "O53": [3.86, 1.63, 9.93], "O54": [7.19, 0.71, 10.33], "O55": [4.38, 1.34, 2.3], "O56": [2.17, 10.56, 1.52], "O57": [2.04, 2.95, 1.13], "O58": [0.43, 5.53, 5.16], "O59": [4.7, 8.76, 6.19], "O60": [2.31, 4.08, 4.12], "O61": [7.86, 4.58, 2.51], "O62": [4.3, 7.1, 0.54], "O63": [6.68, 6.37, 1.3], "O64": [6.91, 2.1, 3.29], "O65": [10.26, 9.3, 9.02], "O66": [3.53, 6.12, 5.72], "O67": [3.68, 8.76, 2.95], "O68": [2.22, 9.07, 9.74], "O69": [0.75, 8.31, 1.51], "O70": [6.37, 0.44, 5.93], "O71": [5.17, 9.58, 8.74], "O72": [8.52, 0.3, 2.54], "O73": [7.92, 9.82, 7.95], "O74": [8.43, 8.77, 0.51], "O75": [5.74, 1.76, 8.3], "O76": [0.14, 10.06, 3.44], "O77": [9.33, 5.82, 0.39], "O78": [2.75, 1.69, 7.1], "O79": [1.07, 1.89, 9.39], "O80": [8.8, 1.91, 8.52], "O81": [5.22, 4.94, 9.88], "O82": [4.89, 3.67, 7.04], "O83": [0.3, 6.75, 9.53], "O84": [6.77, 2.88, 0.52], "O85": [4.49, 2.01, 4.93], "O86": [3.97, 7.07, 8.64], "O87": [7.25, 8.35, 5.93], "O88": [0.05, 3.09, 6.8], "O89": [1.87, 8.08, 7.09], "O90": [2.86, 4.19, 8.85], "O91": [5.04, 9.78, 0.63], "O92": [2.44, 10.11, 4.85], "O93": [8.91, 0.4, 5.08], "O94": [0.57, 5.19, 2.26], "O95": [6.11, 9.78, 3.55], "O96": [9.38, 2.64, 0.97], "O97": [9.92, 8.24, 5.85], "O98": [7.6, 4.12, 8.68], "O99": [9.11, 5.48, 7.18], "O100": [8.26, 5.86, 4.7], "O101": [1.15, 1.82, 4.69], "O102": [10.25, 3.99, 9.39], "O103": [7.62, 3.04, 6.01], "O104": [1.25, 7.81, 4.33], "O105": [2.91, 6.18, 2.83], "O106": [0.77, 6.74, 7.52]}}, "gap_in_hse06_ev": 3.67, "gap_in_r2scan_ev": 2.52, "levels": [{"charges": "+1/0", "above_valence_edge_in_hse06_ev": 1.0, "below_conduction_edge_in_hse06_ev": 2.67, "above_valence_edge_in_r2scan_ev": 0.23}, {"charges": "0/−1", "above_valence_edge_in_hse06_ev": 2.51, "below_conduction_edge_in_hse06_ev": 1.17, "above_valence_edge_in_r2scan_ev": 1.45}, {"charges": "−1/−2", "above_valence_edge_in_hse06_ev": 2.07, "below_conduction_edge_in_hse06_ev": 1.61, "above_valence_edge_in_r2scan_ev": 1.33}, {"charges": "0/−2", "above_valence_edge_in_hse06_ev": 2.29, "below_conduction_edge_in_hse06_ev": 1.39, "above_valence_edge_in_r2scan_ev": 1.39}], "vertical_levels": [{"from_charge": "+1", "to_charge": "0", "above_valence_edge_in_hse06_ev": 2.93, "below_conduction_edge_in_hse06_ev": 0.74}, {"from_charge": "−1", "to_charge": "−2", "above_valence_edge_in_hse06_ev": 4.11, "below_conduction_edge_in_hse06_ev": -0.43, "notes_on_hse06": ["Here it lies within the conduction band."]}, {"from_charge": "−2", "to_charge": "−1", "above_valence_edge_in_hse06_ev": 0.46, "below_conduction_edge_in_hse06_ev": 3.22}], "u_by_charge_in_hse06_ev": {"0": 1.51, "−1": -0.44}, "states_in_hse06": [{"charge": "+1", "unpaired_electrons": 1, "carriers": "on or beside the defect", "lowest_of_the_charges_tried_at_fermi_levels": "below 1.00 eV", "formation_energy_in_hse06_ev": -0.18, "formation_energy_in_r2scan_ev": 0.41, "correction_included_in_hse06_ev": 0.22, "bonds_of_the_added_O": "Ga at 1.80, Ga at 1.83, Ga at 2.00 Å", "O_atoms_that_moved_over_1.2_angstrom_and_may_have_moved_the_defect": 2, "new_bonds_between_anions": ["O46–O86 at 1.31 Å"], "atoms_with_most_spin": [{"atom": "O46", "spin": 0.52, "from_the_added_atom_angstrom": 4.2, "bonds": "O at 1.31, Ga at 2.10 Å"}, {"atom": "O86", "spin": 0.4, "from_the_added_atom_angstrom": 3.1, "bonds": "O at 1.31, Ga at 1.94 Å"}], "other_minima": [{"uncorrected_energy_over_this_in_hse06_ev": 0.27, "unpaired_electrons": 1}], "unpaired_electrons_tried_in_either_method": [1, 3], "starts": {"HSE06": 2, "r²SCAN": 22}, "largest_force_ev_per_angstrom": 0.011, "relaxed_positions_of_atoms_that_moved_over_0.15_angstrom": {"Ga15": [7.8, 7.07, 0.36], "Ga19": [9.48, 4.41, 1.44], "Ga28": [1.2, 6.59, 1.01], "Ga30": [9.63, 5.61, 9.05], "Ga35": [7.39, 6.33, 3.19], "Ga37": [5.01, 5.08, 5.57], "Ga38": [5.99, 4.92, 8.18], "O46": [7.98, 7.35, 8.45], "O50": [2.44, 5.26, 0.38], "O51": [9.61, 2.87, 3.82], "O61": [8.01, 4.61, 2.59], "O63": [6.56, 6.29, 1.44], "O77": [8.98, 5.7, 0.1], "O83": [0.51, 6.77, 9.67], "O86": [6.86, 7.19, 9.11], "O94": [0.51, 5.23, 2.07], "O102": [10.35, 3.98, 9.5], "O105": [2.79, 6.23, 2.7], "O106": [3.83, 7.12, 8.61]}}, {"charge": "0", "unpaired_electrons": 0, "carriers": "on or beside the defect", "lowest_of_the_charges_tried_at_fermi_levels": "above 1.00 eV and below 2.29 eV", "formation_energy_in_hse06_ev": 0.83, "formation_energy_in_r2scan_ev": 0.64, "bonds_of_the_added_O": "Ga at 1.80, Ga at 1.83, Ga at 2.02 Å", "O_atoms_that_moved_over_1.2_angstrom_and_may_have_moved_the_defect": 2, "new_bonds_between_anions": ["O46–O86 at 1.45 Å"], "other_minima": [{"uncorrected_energy_over_this_in_hse06_ev": 0.19, "unpaired_electrons": 0}], "unpaired_electrons_tried_in_either_method": [0, 2], "starts": {"HSE06": 3, "r²SCAN": 27}, "largest_force_ev_per_angstrom": 0.028, "relaxed_positions_of_atoms_that_moved_over_0.15_angstrom": {"Ga10": [7.94, 6.68, 6.52], "Ga15": [7.78, 7.04, 0.27], "Ga19": [9.5, 4.4, 1.46], "Ga20": [5.97, 4.49, 1.0], "Ga28": [0.95, 6.57, 0.88], "Ga37": [5.04, 5.05, 5.63], "Ga38": [6.07, 5.21, 8.32], "O46": [8.11, 7.16, 8.45], "O51": [9.62, 2.84, 3.85], "O61": [8.08, 4.62, 2.64], "O63": [6.61, 6.23, 1.41], "O77": [9.13, 5.8, 0.21], "O82": [4.98, 3.85, 7.1], "O86": [6.83, 6.99, 9.1], "O94": [0.54, 5.23, 2.11], "O99": [9.25, 5.34, 7.15], "O100": [8.27, 6.02, 4.82], "O102": [10.29, 4.0, 9.55], "O106": [3.92, 7.11, 8.61]}}, {"charge": "−1", "unpaired_electrons": 1, "carriers": "on or beside the defect", "formation_energy_in_hse06_ev": 3.33, "formation_energy_in_r2scan_ev": 2.09, "correction_included_in_hse06_ev": 0.07, "bonds_of_the_added_O": "Ga at 1.80, Ga at 1.84, Ga at 2.03 Å", "O_atoms_that_moved_over_1.2_angstrom_and_may_have_moved_the_defect": 2, "atoms_with_most_spin": [{"atom": "O46", "spin": 0.59, "from_the_added_atom_angstrom": 4.5, "bonds": "Ga at 1.90, Ga at 1.98 Å"}, {"atom": "O86", "spin": 0.4, "from_the_added_atom_angstrom": 2.7, "bonds": "Ga at 1.81, Ga at 1.84 Å"}], "unpaired_electrons_tried_in_either_method": [1], "starts": {"HSE06": 1, "r²SCAN": 24}, "largest_force_ev_per_angstrom": 0.011, "relaxed_positions_of_atoms_that_moved_over_0.15_angstrom": {"Ga10": [7.95, 6.62, 6.57], "Ga19": [9.52, 4.42, 1.47], "Ga20": [5.93, 4.53, 0.98], "Ga27": [7.13, 2.76, 9.39], "Ga38": [6.13, 5.69, 8.63], "Ga39": [9.06, 3.33, 7.08], "O46": [8.42, 7.18, 8.32], "O51": [9.6, 2.82, 3.89], "O61": [8.12, 4.63, 2.67], "O63": [6.68, 6.22, 1.39], "O71": [5.07, 9.76, 8.69], "O73": [7.93, 10.0, 7.98], "O75": [5.77, 1.95, 8.35], "O77": [9.29, 5.96, 0.3], "O80": [8.72, 2.19, 8.54], "O81": [5.0, 4.85, 9.83], "O83": [0.44, 6.66, 9.48], "O86": [6.54, 7.35, 9.3], "O88": [0.17, 2.95, 6.75], "O90": [2.74, 4.21, 8.75], "O98": [7.52, 4.55, 9.06], "O99": [9.21, 5.15, 7.14], "O100": [8.26, 6.02, 4.84], "O102": [10.27, 4.03, 9.68], "O106": [3.92, 7.09, 8.6]}}, {"charge": "−2", "unpaired_electrons": 0, "lowest_of_the_charges_tried_at_fermi_levels": "above 2.29 eV", "formation_energy_in_hse06_ev": 5.4, "formation_energy_in_r2scan_ev": 3.42, "correction_included_in_hse06_ev": 0.45, "bonds_of_the_added_O": "Ga at 1.80, Ga at 1.83, Ga at 2.05 Å", "O_atoms_that_moved_over_1.2_angstrom_and_may_have_moved_the_defect": 2, "unpaired_electrons_tried_in_either_method": [0], "starts": {"HSE06": 2, "r²SCAN": 15}, "largest_force_ev_per_angstrom": 0.039, "relaxed_positions_of_atoms_that_moved_over_0.15_angstrom": {"Ga10": [7.98, 6.64, 6.68], "Ga15": [7.85, 7.14, -0.05], "Ga18": [3.36, 5.75, 9.82], "Ga19": [9.5, 4.45, 1.45], "Ga20": [5.9, 4.62, 0.96], "Ga24": [1.15, 8.19, 8.73], "Ga26": [8.71, 9.98, 9.67], "Ga27": [7.06, 2.84, 9.41], "Ga38": [6.08, 5.84, 8.68], "Ga39": [9.04, 3.35, 7.1], "Ga42": [4.33, 8.48, 9.89], "O46": [8.34, 7.11, 8.48], "O51": [9.59, 2.82, 3.9], "O54": [7.17, 0.89, 10.34], "O61": [8.18, 4.68, 2.73], "O63": [6.78, 6.23, 1.32], "O65": [10.42, 9.27, 9.06], "O68": [2.41, 9.06, 9.79], "O71": [5.05, 9.82, 8.64], "O73": [7.99, 10.03, 7.99], "O75": [5.74, 2.0, 8.35], "O77": [9.33, 6.0, 0.31], "O80": [8.66, 2.24, 8.55], "O81": [4.96, 4.83, 9.81], "O82": [4.77, 3.68, 6.9], "O83": [0.53, 6.65, 9.49], "O84": [6.75, 3.03, 0.64], "O86": [6.08, 7.51, 9.5], "O87": [7.3, 8.5, 6.05], "O88": [0.16, 2.96, 6.76], "O90": [2.7, 4.16, 8.76], "O98": [7.45, 4.63, 9.08], "O99": [9.23, 5.16, 7.14], "O100": [8.22, 6.12, 4.88], "O102": [10.25, 4.04, 9.68], "O106": [3.79, 7.02, 8.57]}}]}